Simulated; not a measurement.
{"formula": "Cu2HgSiTe3S", "space_group": "Cm", "property": "point defect", "of": {"defect": "Co on Cu's site"}, "method": {"name": "DD-RSH-CAM supercell at one k-point, with the atoms held where r²SCAN+rVV10 left them after a search in PBEsol, and corrected for its size", "program": "VASP 6.6.1, with our DFT code for the band gap and the permittivities, and pydefect 0.10.1 for the correction", "known_error": "Only four levels of V to Ni in semiconductors were checked, which were 0.5 eV from measured ones on average and up to 1.2."}, "notes": ["Those differ slightly, which adds to the error of any difference between the runs, and can by itself fail a check.", "Where Co has a partly filled d or f shell, its levels are less sure, since its structures and spins come from semilocal functionals, and a hybrid too can misplace such a shell.", "Only the nearest neighbours are listed, so longer bonds may be left out.", "The remaining notes are on the crystal's structure and ground state.", "r²SCAN+rVV10 puts Cu's and Ag's filled d levels too high, so such a compound's gap is typically 0.6 to 1.1 eV too narrow, and can close."], "caution": "Some of these results are doubtful; see the notes after them.", "structure": {"cell": {"a": 8.411, "b": 8.466, "c": 7.002, "beta": 125.91}, "sites": [["Cu", "4b", 0, 0.2233, 0], ["Hg", "2a", 0.5018, 0, 0.4775], ["Si", "2a", 0.0093, 0, 0.455], ["Te", "2a", 0.6353, 0, 0.1895], ["Te", "4b", 0.1296, 0.2261, 0.7465], ["S", "2a", 0.0992, 0, 0.2227]], "relaxed_in": "r²SCAN+rVV10", "starting_structure": "a calculated one from the Open Quantum Materials Database"}, "values": {"host_band_gap_eV": 0.97, "stable_charges": [1, 0], "further_charges_may_be_stable": true, "transition_levels": [{"charges": "+1/0", "above_valence_band_eV": null, "below_conduction_band_eV": null}]}, "ground_state": {"method": "r²SCAN+rVV10", "program": "our DFT code", "energy_above_hull_meV_per_atom": 45, "magnetic_order": "none"}, "notes_on_the_results": {"notes": ["Charges from +4 to −2 were calculated, in a supercell of 48 atoms whose images lie 11.0 Å apart. There, at one mean-value k-point, away from Γ, VASP relaxed 37 defect structures with PBEsol, and then, with r²SCAN+rVV10, the best at each charge that the defect held. A relaxation stops, often at its first step in the second functional, once it is predicted to gain under 4 meV more in the first or 8 meV in the second, and that gain is counted. One that runs out of steps may have up to 50 meV left. The size correction (after Kumagai and Oba) uses a static permittivity of 12.1 to 16.6 by axis, from our DFT code's perturbation theory with r²SCAN. That functional gives this crystal a direct gap of only 0.38 eV, so the permittivity is a rough one, from a coarse k-mesh that avoids the points of high symmetry.", "VASP then ran DD-RSH-CAM on four of the defect's structures and on the perfect cell, with the atoms held. Those are the states that were stable in r²SCAN or might become so, with any other spin that lay lowest in PBEsol but that neither of the two could hold, and the hybrid hasn't tested any other charge. The valence-band top is the perfect cell's highest level, moved by r²SCAN's step from its k-point to the true top, and the gap of 1.0 eV is DD-RSH-CAM's by our DFT code. These values leave out spin–orbit coupling, which narrows the ground state's gap by 0.06 eV. DD-RSH-CAM's share of exact exchange falls from 100% at short range to 8% at long range, which is the inverse of the crystal's electronic permittivity, and is half way between at 0.4 Å. In our tests DD-RSH-CAM gives Cu₂O its measured gap, but makes those of CuCl, CuBr and CuI 0.5 to 0.8 eV too wide.", "As the Fermi level rises through the gap, the defect's charge goes from +1 to 0. (+1/0) isn't settled: at a charge of 0, a further electron may well be held like the one before it, but this method can't show by how much. It isn't known whether the defect can turn negative.", "Counting from the valence-band top, the study from r²SCAN+rVV10's energies, in HSE06's gap of 0.8 eV, has (+1/0) at 0.37 eV. That puts (+1/0) 0.42 eV below HSE06's conduction-band bottom.", "At a charge of +1, with three unpaired electrons and 96% of the atoms' spin on one Co, it has 1 S at 2.27 Å and 3 Te at 2.59 Å, where Cu had 1 S at 2.27 Å and 3 Te at 2.56 to 2.60 Å.", "In DD-RSH-CAM some of the charge is in a band at a charge of +4 and +2, so those are left out.", "These further numbers aren't settled. By DD-RSH-CAM's own states, at +4, +2, +1 and 0, (+1/0) lies 0.58 eV inside the conduction band."]}, "run_times": {"this_property": ["Our DFT code, r²SCAN DFPT permittivity and Born charges with their ground state (8 atoms, 200 k-points, further k-points of its own for the field's response): 2.5 min on 16 vCPUs (AMD EPYC).", "Our DFT code, RPA@r²SCAN dielectric matrix at one q-point with its ground state (8 atoms, 4 k-points, 842 empty bands, 150 eV screening cutoff): 43 s on 16 vCPUs (AMD EPYC).", "Our DFT code, DD-RSH-CAM single point, 2 runs (8 atoms, 75 k-points): 56 s to 1.8 min each on 16 vCPUs.", "Our DFT code, DD-RSH-CAM's screened stand-in single point with band energies (8 atoms, 75 k-points, bands at 2 k-points): 84 s on 16 vCPUs (AMD EPYC).", "Our DFT code, r²SCAN single point, 2 runs (8 atoms): 10 s (48 k-points) and 29 s (200 k-points) on 4 vCPUs (AMD EPYC).", "Our DFT code, r²SCAN single point with band energies (8 atoms, 120 k-points, bands at 172 k-points): 16 s on 16 vCPUs (AMD EPYC).", "Our DFT code, r²SCAN single point with band energies (8 atoms, 120 k-points, bands at 10 k-points): 18 s on 4 vCPUs (AMD EPYC).", "Our DFT code, HSE06 single point with band energies, 2 runs (8 atoms, 75 k-points): 2.0 min (bands at 2 k-points) and 2.6 min (bands at 5 k-points) on 16 vCPUs (AMD EPYC).", "Our DFT code, HSE06 single point (8 atoms, 75 k-points): 38 s on 16 vCPUs (AMD EPYC).", "Our DFT code, r²SCAN single point with band energies (8 atoms, 100 k-points, bands at 4 k-points): 21 s on 4 vCPUs (Intel Xeon Platinum 8488C).", "Our DFT code, r²SCAN DFPT permittivity and Born charges with their ground state (8 atoms, 45 k-points): 9.5 min on 4 vCPUs (Intel Xeon 6975P-C).", "Our DFT code, r²SCAN DFPT Γ-point phonons with their ground state (8 atoms, 45 k-points): 36 min on 4 vCPUs (AMD EPYC 9R45).", "pydefect, finite-size charge corrections, 40 runs: 2 to 3 s each on 4 vCPUs, summing to 95 s.", "Its runs, timed or not, include those on the perfect crystal, and the semilocal search for the defect's structures."]}}